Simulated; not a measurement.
{"formula": "CrNpOSe2", "space_group": "C2/m", "property": "plasma frequency and Fermi velocity", "method": {"name": "r²SCAN", "program": "The DFT code and BoltzTraP2 26.3.1", "known_error": "In our tests on 28 metals, its plasma frequencies missed the measured ones by 13% in the median and were mostly too high, most of all in the magnets Fe and FeSn, at 1.7 and 2.6 times the measured."}, "notes": ["BoltzTraP2 interpolated the bands from 814 irreducible k-points. The sums over the Fermi surface are at 300 K, without spin–orbit coupling. The plasma frequency is Drude's, unscreened. All electrons are taken to have one mean free path λ, which isn't calculated. Correlations that make electrons heavier are left out.", "In reality an actinide's 5f bands are much changed by spin–orbit coupling and by correlation, which are left out, so these figures are only a rough guide wherever those bands reach the Fermi level.", "These are the figures of the magnetic order that is given, and can change much with that order.", "The remaining notes are on the crystal's structure and ground state.", "A partly filled 5f shell has several states in r²SCAN, and a calculation can end in one that is up to 0.1 eV per atom above the lowest, with another gap and another ranking of the magnetic orders.", "The ground state's moments on neptunium are the spins alone, without the orbital moments that spin–orbit coupling brings. The real moments on neptunium, and their order, may be quite different, or they may vanish.", "r²SCAN puts the filled 5f levels of neptunium too high and the empty ones too low, which can close a gap, and then makes its magnetic order unreliable.", "Without a U, r²SCAN can turn an insulating sulfide or selenide with moments into a metal, as r²SCAN did GaV₄S₈ in our tests, though most such metals had no gap in HSE06 either.", "r²SCAN can give a metal moments that are too large, or that the real one lacks, and can choose the wrong order."], "caution": "Some of these results are doubtful; see the notes after them.", "values": {"plasma_frequency_eV": 0.4, "rms_fermi_velocity_1e5_m_per_s": 0.83, "resistivity_times_mean_free_path_1e-16_ohm_m2": 299, "lowest_plasma_frequency_eV": 0.32, "highest_plasma_frequency_eV": 0.47, "resistivity_times_mean_free_path_along_best_axis_1e-16_ohm_m2": 224, "resistivity_times_mean_free_path_along_worst_axis_1e-16_ohm_m2": 395, "spin_polarisation_of_current_percent": 100}, "structure": {"cell": {"a": 11.642, "b": 3.837, "c": 8.242, "beta": 90.84}, "sites": [["Cr", "2a", 0, 0, 0], ["Cr", "2d", 0, 0.5, 0.5], ["Np", "4i", 0.2255, 0, 0.3033], ["O", "4i", 0.3329, 0, 0.5566], ["Se", "4i", 0.0483, 0, 0.7001], ["Se", "4i", 0.3581, 0, 0.9676]], "relaxed_in": "r²SCAN", "starting_structure": "a calculated one from the Open Quantum Materials Database"}, "ground_state": {"method": "r²SCAN", "program": "dft", "energy_above_hull_meV_per_atom": 0, "magnetic_order": "ferromagnetic", "kind_of_order_is_decided_in_this_method": false}, "notes_on_the_results": {"notes": ["The plasma frequency is 0.47 eV at 20° from the normal to the ab plane, 0.40 along b and 0.32 at 15° from [10−1], with a root mean square of 0.40.", "The resistivity times λ is 224 × 10⁻¹⁶ Ω m² at 23° from the normal to the ab plane, 329 along b and 395 at 12° from [10−1], with a harmonic mean of 299.", "The mean plasma frequency is 0.40 eV for the majority spin and 0.01 eV for the minority spin, which add in squares. In these sums the two spins have 0.17 and 0.00 states per eV and atom. With one relaxation time, the current's spin polarisation is 100%, in favour of the majority spin.", "In this method it has few carriers, whose number rests on a slight overlap of the bands, so these figures are only rough.", "The remaining notes are on the crystal's structure and ground state.", "The magnetic order is undecided, since the lowest states are too close to rank with confidence.", "Spin–orbit coupling takes the ground state's density of states at the Fermi level from 0.24 to 0.32 per eV per atom."]}, "run_times": {"this_property": ["r²SCAN single point with band energies, 6 runs (10 atoms, 540 k-points, spin-polarised): from 98 s (bands at 112 k-points) to 4.5 min (bands at 314 k-points) on 16 vCPUs (Intel Xeon), summing to 17 min.", "BoltzTraP2, band interpolation and Boltzmann transport, 3 runs (10 atoms, 8 bands): from 3 s (112 irreducible k-points) to 5 s (814 irreducible k-points) on 4 vCPUs, summing to 11 s.", "Together these used 4.5 vCPU-hours."]}}